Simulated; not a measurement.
{"formula": "MgGeO3", "space_group": "Pbca", "property": "point defect", "of": {"defect": "O vacancy", "site": ["O", "8c", 0.0335, 0.6871, 0.4853]}, "method": {"name": "DD-RSH-CAM supercell at one k-point, with the atoms held where r²SCAN left them after a search in PBEsol, and corrected for its size", "program": "VASP 6.6.1, with our DFT code for the band gap and the permittivities, and pydefect 0.10.1 for the correction", "known_error": "Seven anion vacancies' levels were 0.2 eV from measured ones on average."}, "notes": ["Only the nearest neighbours are listed, so longer bonds may be left out.", "In our tests on nine oxides of Zn, Cd or main-group metals, DD-RSH-CAM's gap was always wider than the measured one, by 0.7 eV on average. So this gap may be too wide, and levels may lie nearer one edge or both than is given.", "The remaining notes are on the crystal's structure and ground state.", "A real form can lie above another if it is made at high pressure or temperature. DFT can also misrank two forms, as r²SCAN puts rutile above anatase, and hcp Co above bcc.", "The gap in r²SCAN is typically 20 to 30% too narrow, by our tests."], "caution": "Some of these results are doubtful; see the notes after them.", "structure": {"cell": {"a": 5.344, "b": 18.852, "c": 8.947}, "sites": [["Mg", "8c", 0.1506, 0.1233, 0.1569], ["Mg", "8c", 0.1583, 0.1222, 0.5115], ["Ge", "8c", 0.0406, 0.7293, 0.6547], ["Ge", "8c", 0.1939, 0.0278, 0.8398], ["O", "8c", 0.0195, 0.6791, 0.1596], ["O", "8c", 0.0335, 0.6871, 0.4853], ["O", "8c", 0.1283, 0.5557, 0.678], ["O", "8c", 0.1616, 0.1931, 0.7085], ["O", "8c", 0.1696, 0.5696, 0.988], ["O", "8c", 0.184, 0.5647, 0.3379]], "relaxed_in": "r²SCAN", "starting_structure": "a calculated one from the Materials Project"}, "values": {"host_band_gap_eV": 7.15, "stable_charges": [2, 0], "further_charges_may_be_stable": true, "transition_levels": [{"charges": "+2/0", "above_valence_band_eV": 4.16, "below_conduction_band_eV": 2.99}]}, "ground_state": {"method": "r²SCAN", "program": "our DFT code", "energy_above_hull_meV_per_atom": 6, "magnetic_order": "none"}, "notes_on_the_results": {"notes": ["Charges from +2 to 0 were calculated, in a supercell of 160 atoms whose images lie 10.4 Å apart. There, at one mean-value k-point, away from Γ, VASP relaxed nine defect structures with PBEsol, and then, with r²SCAN, the best at each charge that the defect held. A relaxation stops, often at its first step in the second functional, once it is predicted to gain under 4 meV more in the first or 8 meV in the second, and that gain is counted. One that runs out of steps may have up to 50 meV left. The size correction (after Kumagai and Oba) uses a static permittivity of 7.6 to 8.0 by axis. Of three sites it is on the one that is lowest at a charge of +2, by 1.25 and 1.40 eV in PBEsol. Its other charges were started only there, and on another site its levels may differ. Of the six sites that O has, only three were calculated.", "VASP then ran DD-RSH-CAM on three of the defect's structures and on the perfect cell, with the atoms held. Those are the states that were stable in r²SCAN or might become so, and the hybrid hasn't tested any other charge. The valence-band top is the perfect cell's highest level, moved by r²SCAN's step from its k-point to the true top, and the gap of 7.1 eV is DD-RSH-CAM's by our DFT code. DD-RSH-CAM's share of exact exchange falls from 100% at short range to 32% at long range, which is the inverse of the crystal's electronic permittivity, and is half way between at 0.3 Å.", "As the Fermi level rises through the gap, the defect's charge goes from +2 to 0. (+2/0) lies 4.16 eV above the valence-band top and 2.99 eV below the conduction-band bottom. It takes more than one electron at once (negative U), and there the charge +1 lies 0.51 eV higher. No negative state was found to be stable in the gap.", "Counting from the valence-band top, the study from r²SCAN's energies, in HSE06's gap of 5.0 eV, has (+2/0) at 2.46 eV. That puts (+2/0) 2.53 eV below HSE06's conduction-band bottom.", "At a charge of +2, one Ge atom nearby moves 1.2 Å away from the site, and then has 4 O at 1.72 to 1.89 Å. At a charge of 0, its nearest Ge (at first 1.71 Å away) moves about 0.3 Å inwards, and its 2 nearest Mg (at first 2.01 to 2.06 Å away) move about 0.1 Å outwards.", "At a charge of 0, DD-RSH-CAM leaves a force of 1.1 eV/Å, net of any in the perfect cell, on an atom, so that state might gain up to some tenths of an eV by relaxing.", "No run was made at a negative charge, since the search stops where PBEsol shows no level of the defect's own for more electrons, so such a state isn't ruled out.", "The remaining notes are on the crystal's structure and ground state.", "The crystal lies 6 meV per atom above another structure of this formula, a measured one (COD 9000963) in space group C2/c."]}, "run_times": {"this_property": ["Our DFT code, r²SCAN DFPT permittivity and Born charges with their ground state (80 atoms, 12 k-points, further k-points of its own for the field's response): 1.8 min on 16 vCPUs (AMD EPYC).", "Our DFT code, RPA@r²SCAN dielectric matrix at one q-point with its ground state (80 atoms, 2 k-points, 3,760 empty bands, 100 eV screening cutoff): 11 min on 16 vCPUs (AMD EPYC).", "Our DFT code, DD-RSH-CAM single point (80 atoms, 8 k-points): 5.7 min on 32 vCPUs (AMD EPYC).", "Our DFT code, r²SCAN single point (80 atoms, 12 k-points): 13 s on 16 vCPUs (AMD EPYC).", "Our DFT code, HSE06 single point (80 atoms, 8 k-points): 3.9 min on 32 vCPUs (AMD EPYC).", "Our DFT code, r²SCAN single point with band energies (80 atoms, 24 k-points, bands at 4 k-points): 32 s on 16 vCPUs (AMD EPYC).", "Our DFT code, r²SCAN DFPT Γ-point phonons, permittivity and Born charges with their ground state (80 atoms, 12 k-points, further k-points of its own for the field's response): 18 min on 16 vCPUs (Intel Xeon).", "pydefect, finite-size charge corrections, 10 runs: 2 to 3 s each on 4 vCPUs, summing to 29 s.", "Its runs, timed or not, include those on the perfect crystal, and the semilocal search for the defect's structures."]}}